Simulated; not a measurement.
{"material": "amorphous Zr₉₁La₉ oxide", "family": "optical oxide films and glasses", "design": {"base": "Zr", "second": "La", "second_percent": 9, "third": null, "third_percent": 0, "fourth": null, "fourth_percent": 0}, "nominal_atomic_percent": {"La": 3.05, "O": 66.16, "Zr": 30.8}, "method": "One cell of this glass, which learned potentials quenched from the melt and DFT then relaxed. One cell's values scatter about the glass's. Springs kept the hot anions from pairing. So fast a quench leaves more disorder than a real glass has, and the composition may really crystallise or unmix. VASP then calculated the cells in r²SCAN+rVV10 at one k-point, without spin. A cell counts as relaxed if no force is over 0.15 eV/Å. A learned potential proposes how the ions follow a strain or a field, and directions in which it slides are pinned. That can leave one cell's modulus a fifth too high. The moduli are Voigt's averages, an upper bound. Neighbours are counted within 1.32 times the cation's usual distance to its three nearest anions, and their means are over the cations. The mean bond length averages each kind of bond's median. The formation energy is from the elements' crystals and molecules, whose runs had their own cutoff and k-meshes, with no correction. The electrons' responses are plain r²SCAN's. The spectrum is of independent electrons on a finer mesh, with the empty bands raised by HSE06's shift. Tauc's line is fitted where α is 30,000 to 200,000 per cm, and no gap is given where it ends well below the cells' lowest transitions. The index is at 633 nm, from ε∞ in a finite field, with that spectrum's dispersion.", "check_against_measurements": {"summary": "Against measurements on dense films and bulk glasses of oxides and oxynitrides, this method's mean error, and its root-mean-square error in a change, were: density 1% low and 5% (45 cases); Young's modulus 18% low and 21% (29 cases); index 1% high and 3% (34 cases); dielectric constant κ 3% low and 37% (76 cases); Tauc gap 13% low and 23% (31 cases, and 1 with no value). Over amorphous materials of all sorts, they were 1% high and 2% for 50 bond lengths, and 1% high and 13% for 53 coordination numbers. No formation energy or thermal conductivity was compared.", "properties": {"density": {"bar": "met", "least_change_taken_as_resolved": "12%"}, "Young's modulus": {"bar": "missed, with an error in a change of 21% (23% among films), against a bar of 11% and 64% for predicting no change", "least_change_taken_as_resolved": "26%"}, "refractive index": {"bar": "missed, with an error in a change of 4.1% among films, against a bar of 3.5% and 19% for predicting no change", "least_change_taken_as_resolved": "7%"}, "dielectric constant κ": {"bar": "missed, with an error in a change of 37% (45% among films), against a bar of 15% and 90% for predicting no change", "least_change_taken_as_resolved": "57%"}, "Tauc gap": {"bar": "missed, with an error in a change of 23%, against a bar of 9% and 39% for predicting no change", "least_change_taken_as_resolved": "26%"}, "mean bond length": {"bar": "missed, with an error in a change of 2.7% among films, against a bar of 2% and 22% for predicting no change", "least_change_taken_as_resolved": "4%"}, "mean coordination number": {"bar": "missed, with an error in a change of 13% (15% among films), against a bar of 10% and 69% for predicting no change", "least_change_taken_as_resolved": "17%"}}}, "known_limit": "In the comparison with measurements, five of nine films with much La or Zr had a calculated κ of 1.6 to 1.8 times the measured one, though two of LaLuO₃ had a third too little. So a rise in κ that comes from adding either may not be real.", "atoms_in_the_cell": {"La": 2, "O": 65, "Zr": 31}, "density_g_per_cm3": 5.475, "youngs_modulus_gpa": 125.295, "mean_coordination": 6.455, "mean_bond_length_angstrom": 2.147, "formation_energy_ev_per_atom": -3.646, "static_dielectric_constant": 23.445, "refractive_index": 2.173, "tauc_gap_ev": 5.15, "bulk_modulus_gpa": 115.837, "shear_modulus_gpa": 47.47, "electronic_dielectric_constant": 4.561, "hse06_gap_between_levels_at_gamma_ev": 5.043, "failures": [], "structure_from_the_learned_potential": {"cubic_cell_side_angstrom": 10.786, "positions_angstrom": {"La": [[10.699, 3.437, 8.791], [5.761, 7.928, 3.43]], "O": [[2.431, 0.416, 9.875], [5.373, 6.893, 7.494], [7.383, 9.544, 2.985], [9.866, 1.483, 9.877], [10.614, 2.131, 2.844], [1.679, 10.086, 4.504], [7.74, 8.065, 0.588], [5.382, 1.043, 5.643], [1.864, 5.031, 4.888], [1.561, 7.056, 3.177], [4.172, 6.377, 4.947], [10.63, 7.579, 0.955], [5.467, 9.731, 0.028], [7.54, 6.075, 8.85], [3.874, 9.005, 7.983], [2.444, 6.233, 7.438], [2.511, 1.722, 4.074], [3.889, 7.145, 2.094], [10.113, 3.922, 5.549], [2.235, 3.118, 6.904], [7.442, 5.904, 5.621], [2.476, 1.365, 1.555], [3.122, 8.669, 10.557], [10.553, 4.846, 3.18], [8.122, 4.035, 3.647], [4.133, 3.908, 4.296], [4.365, 3.518, 9.164], [0.033, 1.376, 5.259], [4.153, 4.314, 1.517], [5.96, 2.772, 2.986], [4.696, 0.268, 2.919], [6.966, 3.257, 8.348], [0.665, 9.31, 8.246], [7.259, 3.005, 5.808], [6.178, 5.631, 3.023], [1.827, 5.812, 0.585], [9.449, 9.301, 10.095], [8.276, 0.703, 6.195], [10.086, 9.381, 5.822], [2.263, 9.673, 1.976], [7.298, 0.861, 9.104], [7.597, 2.476, 0.994], [6.73, 8.72, 8.646], [8.123, 0.084, 1.017], [10.769, 0.033, 1.046], [1.95, 3.309, 9.655], [4.94, 1.278, 8.438], [10.388, 3.614, 0.39], [6.264, 4.352, 10.62], [9.198, 7.732, 7.922], [9.353, 7.441, 3.545], [4.329, 9.04, 4.969], [4.413, 6.157, 9.783], [5.19, 4.366, 6.664], [4.981, 1.541, 0.759], [8.175, 1.065, 3.564], [2.822, 0.431, 6.714], [10.664, 6.062, 9.228], [8.673, 5.561, 0.871], [10.521, 6.683, 5.802], [0.731, 1.186, 8.067], [2.064, 3.863, 2.644], [1.687, 8.329, 6.142], [7.159, 8.742, 5.56], [10.206, 9.815, 3.309]], "Zr": [[3.792, 0.179, 4.936], [0.442, 7.342, 7.593], [3.287, 4.636, 10.552], [7.102, 4.46, 1.639], [6.136, 4.316, 4.717], [10.7, 5.352, 1.322], [1.106, 0.432, 2.89], [7.421, 9.939, 10.062], [0.413, 8.211, 4.423], [9.236, 5.643, 4.557], [0.993, 3.307, 4.315], [3.64, 7.813, 6.424], [6.595, 0.874, 2.317], [0.352, 10.695, 9.698], [8.967, 7.067, 9.93], [3.825, 2.546, 2.566], [2.125, 7.782, 1.263], [7.375, 7.452, 7.074], [9.576, 1.831, 1.044], [4.804, 8.172, 9.409], [8.927, 2.35, 4.92], [6.09, 2.353, 9.993], [5.836, 5.02, 8.546], [8.478, 10.01, 4.748], [3.166, 5.557, 3.248], [3.213, 4.706, 6.329], [0.862, 10.645, 6.464], [9.223, 9.059, 1.62], [3.583, 10.624, 0.662], [6.614, 1.548, 7.123], [2.969, 1.814, 8.369]]}}, "structure_relaxed_by_dft": {"cubic_cell_side_angstrom": 10.793, "positions_angstrom": {"La": [[10.698, 3.438, 8.771], [5.765, 7.944, 3.44]], "O": [[2.436, 0.43, 9.891], [5.378, 6.899, 7.503], [7.392, 9.547, 2.985], [9.866, 1.475, 9.877], [10.606, 2.133, 2.858], [1.693, 10.09, 4.501], [7.756, 8.068, 0.589], [5.395, 1.048, 5.625], [1.87, 5.044, 4.886], [1.565, 7.058, 3.174], [4.182, 6.377, 4.959], [10.644, 7.582, 0.952], [5.485, 9.735, 0.032], [7.545, 6.066, 8.864], [3.869, 9.005, 8.0], [2.438, 6.234, 7.439], [2.504, 1.728, 4.083], [3.891, 7.174, 2.104], [10.111, 3.929, 5.554], [2.207, 3.128, 6.9], [7.453, 5.912, 5.622], [2.483, 1.371, 1.566], [3.134, 8.68, 10.573], [10.563, 4.849, 3.181], [8.122, 4.047, 3.65], [4.13, 3.907, 4.31], [4.366, 3.521, 9.175], [0.036, 1.379, 5.272], [4.165, 4.33, 1.524], [5.956, 2.764, 3.001], [4.688, 0.236, 2.906], [6.965, 3.26, 8.354], [0.671, 9.31, 8.252], [7.276, 3.011, 5.819], [6.159, 5.637, 3.035], [1.828, 5.81, 0.596], [9.454, 9.308, 10.103], [8.289, 0.706, 6.199], [10.099, 9.379, 5.832], [2.236, 9.683, 1.964], [7.287, 0.862, 9.107], [7.592, 2.482, 1.0], [6.758, 8.715, 8.661], [8.13, 0.089, 1.022], [10.772, 0.04, 1.044], [1.945, 3.326, 9.649], [4.941, 1.293, 8.426], [10.379, 3.613, 0.396], [6.262, 4.354, 10.625], [9.213, 7.722, 7.928], [9.365, 7.457, 3.532], [4.343, 9.051, 4.995], [4.413, 6.161, 9.795], [5.195, 4.352, 6.668], [4.987, 1.539, 0.76], [8.171, 1.061, 3.573], [2.831, 0.443, 6.711], [10.662, 6.031, 9.225], [8.671, 5.568, 0.887], [10.546, 6.684, 5.784], [0.738, 1.178, 8.073], [2.068, 3.87, 2.642], [1.692, 8.337, 6.144], [7.176, 8.746, 5.572], [10.216, 9.834, 3.316]], "Zr": [[3.8, 0.184, 4.928], [0.449, 7.344, 7.583], [3.283, 4.644, 10.557], [7.094, 4.47, 1.644], [6.142, 4.316, 4.728], [10.703, 5.354, 1.319], [1.101, 0.44, 2.892], [7.438, 9.949, 10.072], [0.431, 8.223, 4.415], [9.248, 5.652, 4.553], [0.993, 3.317, 4.324], [3.649, 7.815, 6.435], [6.594, 0.87, 2.327], [0.359, 10.695, 9.709], [8.974, 7.065, 9.931], [3.822, 2.565, 2.571], [2.12, 7.791, 1.259], [7.387, 7.452, 7.079], [9.574, 1.828, 1.041], [4.816, 8.175, 9.422], [8.934, 2.351, 4.912], [6.09, 2.357, 10.002], [5.84, 5.018, 8.554], [8.495, 10.015, 4.756], [3.182, 5.566, 3.247], [3.212, 4.702, 6.325], [0.866, 10.653, 6.467], [9.229, 9.054, 1.627], [3.593, 10.633, 0.678], [6.617, 1.554, 7.126], [2.96, 1.813, 8.37]]}}, "run_times": ["melt and quench on the learned potential PET-MAD-S 1.6 (with VASP's single points, to correct its pressure), 6 runs (98 to 103 atoms): 3,134 to 9,835 s each on 4 vCPUs (AMD EPYC, Intel Xeon).", "r²SCAN+rVV10 relaxation in VASP, 6 runs (98 to 103 atoms): 296 to 1,235 s each on 16 vCPUs (AMD EPYC, Intel Xeon).", "r²SCAN response to a field in VASP, 4 runs (98 to 103 atoms): 1,962 to 3,588 s each on 16 vCPUs (AMD EPYC, Intel Xeon).", "r²SCAN+rVV10 force constants in VASP, 4 runs (98 to 103 atoms): 579 to 871 s each on 16 vCPUs (AMD EPYC).", "r²SCAN+rVV10 elastic constants in VASP, with no result: 964 s on 16 vCPUs (AMD EPYC).", "HSE06 levels in VASP, 4 runs (98 to 103 atoms): 255 to 598 s each on 16 vCPUs (AMD EPYC).", "r²SCAN optical spectrum in VASP, 4 runs (98 to 103 atoms): 699 to 2,166 s each on 16 vCPUs (AMD EPYC, Intel Xeon).", "r²SCAN+rVV10 elastic constants in VASP, 5 runs (98 to 100 atoms): 1,048 to 1,892 s each on 16 vCPUs (AMD EPYC)."]}